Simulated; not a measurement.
{"formula": "Mg4Se3S", "space_group": "R3m", "property": "relaxed structure and formation energy", "method": {"name": "r²SCAN+rVV10", "program": "dft", "known_error": "On compounds with a large volume per atom in our tests, it missed measured formation enthalpies by 0.06 eV per atom and volumes by 1.7% on average. Its competing phases and elements may have used any of our builds. Put on one zero, their energies agreed within 0.13 meV per atom in nine of ten, but about one magnetic run in fifty ended in another state."}, "notes": ["A learned potential took the relaxation's first steps, and DFT finished it. No distortion of lower symmetry was looked for, except any that an order of spins or orbitals brings, so the crystal may be unstable against one.", "The hull is built from a list of measured and predicted phases of these elements, in the same method. Most of those were relaxed by a learned potential and then loosely by DFT, which in a few left the potential's cell as it was.", "A label such as Mg1 counts that element's sites, in the structure's order.", "The formation energy is relative to hcp Mg, trigonal Se and orthorhombic S₈.", "The relaxed crystal is itself among the listed phases, one from the Materials Project.", "The gap in r²SCAN+rVV10 is typically 20 to 30% too narrow, by our tests."], "values": {"formation_energy_eV_per_atom": -1.49, "energy_above_hull_meV_per_atom": 39, "cohesive_energy_eV_per_atom": 3.8, "band_gap_eV": 3.32, "gap_is_direct": true, "least_direct_gap_eV": 3.32, "density_g_per_cm3": 3.03, "volume_Å3_per_atom": 25.12, "magnetic_order": "none", "dimensions_of_bonding": 3, "is_polar": true, "nearest_neighbours_Å": {"Mg–S": 2.45, "Mg–Se": 2.55}, "neighbours": {"Mg1": "3 S at 2.50 Å and 1 Se at 2.57 Å [MgS₃Se tetrahedron]", "Mg2 and Mg3": "4 Se at 2.55 to 2.57 Å [MgSe₄ tetrahedron]", "Mg4": "1 S at 2.45 Å and 3 Se at 2.55 Å [MgSSe₃ tetrahedron]", "Se1, Se2 and Se3": "4 Mg at 2.55 to 2.57 Å", "S": "4 Mg (1 at 2.45 and 3 at 2.50 Å)"}, "shortest_distances_of_other_pairs_Å": {"Mg–Mg": 3.97}, "lowest_mixture_of_other_formulas": [{"formula": "MgSe", "space_group": "Fm-3m", "share_of_atoms": 0.75, "formation_energy_eV_per_atom": -1.473, "structure_is_from": "the Materials Project"}, {"formula": "MgS", "space_group": "Fm-3m", "share_of_atoms": 0.25, "formation_energy_eV_per_atom": -1.699, "structure_is_from": "the Materials Project"}], "energy_above_that_mixture_meV_per_atom": 39}, "structure": {"cell": {"a": 4.14, "c": 40.621}, "sites": [["Mg", "3a", 0, 0, 0], ["Mg", "3a", 0, 0, 0.2483], ["Mg", "3a", 0, 0, 0.4965], ["Mg", "3a", 0, 0, 0.7447], ["Se", "3a", 0, 0, 0.1851], ["Se", "3a", 0, 0, 0.4334], ["Se", "3a", 0, 0, 0.9368], ["S", "3a", 0, 0, 0.6845]], "relaxed_in": "r²SCAN+rVV10", "before_relaxation": {"source": "a calculated one from the Materials Project", "space_group": "R3m", "cell": {"a": 4.192, "c": 41.078}, "sites": [["Mg", "3a", 0, 0, 0], ["Mg", "3a", 0, 0, 0.2483], ["Mg", "3a", 0, 0, 0.4978], ["Mg", "3a", 0, 0, 0.7459], ["Se", "3a", 0, 0, 0.1855], ["Se", "3a", 0, 0, 0.4347], ["Se", "3a", 0, 0, 0.9366], ["S", "3a", 0, 0, 0.6853]]}}, "notes_on_the_results": {"notes": ["Through its 1 Se and 3 S, Mg1 shares corners with 12 Mg (Mg–S/Se–Mg 107 to 112°). Through their 4 Se, Mg2 and Mg3 each share corners with 12 Mg (Mg–Se–Mg 109 to 110°). Through its 3 Se and 1 S, Mg4 shares corners with 12 Mg (Mg–S/Se–Mg 107 to 110°).", "Another structure of this formula, one from Alexandria in space group Pmn2_1, lies 11 meV per atom below the crystal. That structure has a formation energy of −1.501 eV per atom and 25.1 Å³ per atom, and is listed with 16 atoms in its primitive cell. On its own mesh of k-points, that structure's gap is 3.5 eV in r²SCAN+rVV10.", "No moments survive from a start with parallel spins.", "The band gap is direct, at Γ."]}, "run_times": {"relaxation_and_ground_state": ["r²SCAN+rVV10 single point, 2 runs (8 atoms): 8 s (64 k-points, spin-polarised) and 8 s (196 k-points) on 4 vCPUs (AMD EPYC).", "r²SCAN+rVV10 relaxation (8 atoms, 64 k-points, 4 steps): 7 s on 4 vCPUs (AMD EPYC).", "r²SCAN+rVV10 single point with band energies, 2 runs (8 atoms, 64 k-points): 5 s (bands at 8 k-points) and 12 s (bands at 41 k-points) on 4 vCPUs (AMD EPYC).", "Together these used 2.7 vCPU-minutes."]}}